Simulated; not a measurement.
{"formula": "K2MnGeSe4", "space_group": "I-42m", "property": "band gap", "method": {"name": "HSE06, without phonons or spin–orbit coupling", "program": "dft", "known_error": "In our tests on eight chalcogenides of divalent manganese, HSE06 missed the measured gap by 0.3 eV on average, and was about 1 eV too narrow in the one oxide."}, "notes": ["Whether the gap is direct is judged in the zone of the magnetic cell, which is twice as large as the crystal's primitive cell and folds its bands.", "Excitations within a partly filled d shell can absorb light far below this gap.", "The remaining notes are on the crystal's structure and ground state.", "r²SCAN+rVV10 can choose the wrong magnetic order, or give one to a crystal that really has none."], "values": {"band_gap_eV": 2.6, "gap_type": "indirect", "least_direct_gap_eV": 2.71}, "structure": {"cell": {"a": 7.953, "c": 6.614}, "sites": [["K", "4c", 0, 0.5, 0], ["Mn", "2a", 0, 0, 0], ["Ge", "2b", 0, 0, 0.5], ["Se", "8i", 0.1639, 0.1639, 0.2722]], "relaxed_in": "r²SCAN+rVV10", "starting_structure": "a calculated one from the Alexandria database"}, "ground_state": {"method": "r²SCAN+rVV10", "program": "dft", "energy_above_hull_meV_per_atom": 0, "band_gap_eV": 1.8, "magnetic_order": "antiferromagnetic"}, "run_times": {"this_property": ["HSE06 single point with band energies (16 atoms, 18 k-points, bands at 5 k-points, spin-polarised): 94 s on 16 vCPUs (Intel Xeon)."]}}